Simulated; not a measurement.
{"formula": "CuTaO3", "space_group": "C2/m", "property": "electronic permittivity and Born charges", "method": {"name": "HSE06 perturbation theory, with the ions held, on the structure from r²SCAN", "program": "dft", "known_error": "In our tests of HSE06 on 19 crystals without moments, the electronic permittivity was typically 2% from the measured one, and at worst 35% too low."}, "notes": ["The indices and the reflectance, at normal incidence, hold well below the gap and above the vibrations, and the polarisability is by Clausius and Mossotti's relation. A single permittivity is a mean over directions, and the single index and the reflectance follow from the mean electronic permittivity. The principal indices are listed lowest first, and the birefringence is their spread.", "Tensors have x along a and y in the plane of a and b, and a Born tensor is that of the atom at its site's listed position, with a row for each direction of the field. An element's sites are numbered in the structure's order.", "The structure's stability wasn't tested in HSE06.", "The values leave out spin–orbit coupling.", "The remaining notes are on the crystal's structure and ground state.", "r²SCAN binds monovalent Cu in oxides too weakly against divalent Cu and the metal, by about 0.1 eV for each Cu atom in our test against measurement. So it makes Cu₂O unstable against CuO and Cu, though the real one is stable.", "r²SCAN puts Cu's and Ag's filled d levels too high, so such a compound's gap is typically 0.8 to 1.5 eV too narrow, and can close."], "caution": "The crystal's structure or ground state is in some doubt; see the notes after the results.", "structure": {"cell": {"a": 9.523, "b": 8.534, "c": 6.762, "beta": 90.21}, "sites": [["Cu", "4g", 0, 0.1542, 0], ["Cu", "4i", 0.2187, 0, 0.2034], ["Ta", "4h", 0, 0.2005, 0.5], ["Ta", "4i", 0.252, 0, 0.7294], ["O", "4i", 0.1287, 0, 0.4431], ["O", "4i", 0.3185, 0, 0.9793], ["O", "8j", 0.0958, 0.1631, 0.7588], ["O", "8j", 0.1312, 0.3386, 0.3915]], "relaxed_in": "r²SCAN", "starting_structure": "a calculated one from the Materials Project"}, "values": {"electronic_permittivity": 4.24, "refractive_index": 2.06, "principal_refractive_indices": [2.01, 2.027, 2.138], "birefringence": 0.129, "reflectance_below_the_gap": 0.12, "electronic_polarisability_Å3_per_formula_unit": 8.52, "electronic_permittivity_tensor": [[4.23, 0, -0.21], [0, 4.04, 0], [-0.21, 0, 4.45]], "born_charges_e": [{"site": "Cu1", "mean": 0.9, "tensor": [[0.77, 0, -0.3], [0, 0.71, 0], [-0.3, 0, 1.23]]}, {"site": "Cu2", "mean": 0.77, "tensor": [[0.67, 0, -0.27], [0, 0.51, 0], [-0.28, 0, 1.13]]}, {"site": "Ta1", "mean": 6.42, "tensor": [[6.45, 0, 0.13], [0, 6.66, 0], [-0.49, 0, 6.14]]}, {"site": "Ta2", "mean": 6.27, "tensor": [[6.82, 0, -1.32], [0, 6.39, 0], [-0.16, 0, 5.6]]}, {"site": "O1", "mean": -2.25, "tensor": [[-1.99, 0, -0.38], [0, -2.51, 0], [0.15, 0, -2.25]]}, {"site": "O2", "mean": -1.72, "tensor": [[-1.17, 0, 0.24], [0, -0.92, 0], [-0.51, 0, -3.07]]}, {"site": "O3", "mean": -2.27, "tensor": [[-2.42, 0.78, -0.53], [0.7, -1.76, 0.73], [-0.4, 0.2, -2.63]]}, {"site": "O4", "mean": -2.93, "tensor": [[-3.35, -2.39, 1.47], [-2.38, -3.66, 1.52], [1.2, 1.14, -1.76]]}]}, "ground_state": {"method": "r²SCAN", "program": "dft", "energy_above_hull_meV_per_atom": 42, "magnetic_order": "none"}, "notes_on_the_results": {"notes": ["The remaining notes are on the crystal's structure and ground state.", "Learned potentials relaxed some other structures of this formula and put them higher, and DFT didn't calculate them, so one may still be lower."]}, "run_times": {"this_property": ["HSE06 single point (20 atoms, 16 k-points): 18 s on 16 vCPUs (AMD EPYC).", "HSE06 DFPT permittivity and Born charges with their ground state (20 atoms, 16 k-points): 18 min on 16 vCPUs (AMD EPYC).", "Together these used 4.9 vCPU-hours."]}}